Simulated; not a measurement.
{"formula": "ScMnNiSi2", "space_group": "I-4m2", "property": "plasma frequency and Fermi velocity", "method": {"name": "r²SCAN", "program": "The DFT code and BoltzTraP2 26.3.1", "known_error": "In our tests on 28 metals, its plasma frequencies missed the measured ones by 13% in the median and were mostly too high, most of all in the magnets Fe and FeSn, at 1.7 and 2.6 times the measured."}, "notes": ["BoltzTraP2 interpolated the bands from 348 irreducible k-points. The sums over the Fermi surface are at 300 K, without spin–orbit coupling, averaged over magnetic domains. The plasma frequency is Drude's, unscreened. All electrons are taken to have one mean free path λ, which isn't calculated. Correlations that make electrons heavier are left out.", "These are the figures of the magnetic order that is given, and can change much with that order.", "The remaining notes are on the crystal's structure and ground state.", "r²SCAN can give a metal moments that are too large, or that the real one lacks, and can choose the wrong order."], "caution": "The crystal's structure or ground state is in some doubt; see the notes after the results.", "structure": {"cell": {"a": 3.793, "c": 10.13}, "sites": [["Sc", "2a", 0, 0, 0], ["Mn", "2c", 0, 0.5, 0.25], ["Ni", "2d", 0, 0.5, 0.75], ["Si", "4e", 0, 0, 0.3863]], "relaxed_in": "r²SCAN", "starting_structure": "a calculated one from the Open Quantum Materials Database"}, "values": {"plasma_frequency_eV": 1.93, "rms_fermi_velocity_1e5_m_per_s": 2.07, "resistivity_times_mean_free_path_1e-16_ohm_m2": 31.2, "lowest_plasma_frequency_eV": 1.79, "highest_plasma_frequency_eV": 2.17, "resistivity_times_mean_free_path_along_best_axis_1e-16_ohm_m2": 24.7, "resistivity_times_mean_free_path_along_worst_axis_1e-16_ohm_m2": 35.8}, "ground_state": {"method": "r²SCAN", "program": "dft", "energy_above_hull_meV_per_atom": 42, "magnetic_order": "antiferromagnetic"}, "notes_on_the_results": {"notes": ["The plasma frequency is 1.79 eV in the ab plane and 2.17 along c, with a root mean square of 1.93. On their own k-mesh, these sums have 0.48 states per eV and atom at the Fermi level.", "The resistivity times λ is 35.8 × 10⁻¹⁶ Ω m² in the ab plane and 24.7 along c, with a harmonic mean of 31.2.", "The remaining notes are on the crystal's structure and ground state.", "In its magnetic order, a distortion strains the crystal by up to 0.5%, which is averaged out in the structure that is given."]}, "run_times": {"this_property": ["r²SCAN single point with band energies, 5 runs (20 atoms, 576 k-points, spin-polarised): from 83 s (bands at 60 k-points) to 3.4 min (bands at 348 k-points) on 16 vCPUs, summing to 13 min.", "BoltzTraP2, band interpolation and Boltzmann transport, 3 runs (20 atoms, 18 bands): from 9 s (144 irreducible k-points) to 18 s (348 irreducible k-points) on 4 vCPUs (Intel Xeon), summing to 38 s.", "Together these used 3.6 vCPU-hours."]}}